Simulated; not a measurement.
{"formula": "Re7B3", "space_group": "P6_3mc", "property": "electric field gradients and quadrupole couplings", "method": {"name": "r²SCAN", "program": "dft", "known_error": "In our tests on 74 crystals, 83 quadrupole couplings of various elements lay typically 10% from the measured ones, and within 25% four times in five, though small ones can be far off."}, "notes": ["The gradients are for atoms at rest. Vzz is the tensor's principal value of largest size. A coupling is the size of eQVzz/h, for the isotope's tabulated quadrupole moment Q (Stone, IAEA, INDC(NDS)-0833, 2021). A site's number counts its element's sites in the structure's order. The gradients are calculated with harder PAW data than usual, which can change the gradients at elements other than Re by about a tenth.", "Spin–orbit coupling is left out, which can move the gradients at and beside Re. In our tests it moved some heavy elements' by next to nothing, and Bi's in Bi₂Se₃ by over half."], "caution": "Some of these results are doubtful; see the notes after them.", "values": {"sites": {"Re1": {"Vzz_1e21_V_per_m2": 13.3, "asymmetry": 0.0, "Vzz_axis": "along c", "isotope": "187Re", "quadrupole_coupling_size_MHz": 624, "highest_NQR_line_MHz": 187}, "Re2": {"Vzz_1e21_V_per_m2": 16.1, "asymmetry": 0.45, "Vzz_axis": "at 34° to its shortest bond (to B)", "isotope": "187Re", "quadrupole_coupling_size_MHz": 757, "highest_NQR_line_MHz": 219}, "Re3": {"Vzz_1e21_V_per_m2": -16.6, "asymmetry": 0.02, "Vzz_axis": "at 70° to its shortest bond (to B)", "isotope": "187Re", "quadrupole_coupling_size_MHz": 779, "highest_NQR_line_MHz": 234}, "B": {"Vzz_1e21_V_per_m2": -0.58, "asymmetry": 0.69, "isotope": "11B", "quadrupole_coupling_size_MHz": 0.571, "highest_NQR_line_MHz": 0.307}}}, "structure": {"cell": {"a": 7.5, "c": 4.888}, "sites": [["Re", "2b", "1/3", "2/3", 0], ["Re", "6c", 0.1227, 0.8773, 0.1665], ["Re", "6c", 0.4544, 0.5456, 0.4632], ["B", "6c", 0.1898, 0.8102, 0.7549]], "relaxed_in": "r²SCAN", "starting_structure": "a calculated one from the Materials Project"}, "ground_state": {"method": "r²SCAN", "program": "dft", "energy_above_hull_meV_per_atom": 12, "magnetic_order": "none"}, "notes_on_the_results": {"notes": ["By Löwdin's projections, Re1's d orbitals hold 5.93 electrons, and dxy + dx²−y² − (dxz + dyz)/2 − dz² is +0.03, with z along the axis of Vzz; Re2's d orbitals hold 5.92 electrons, and dxy + dx²−y² − (dxz + dyz)/2 − dz² is +0.01, with z along the axis of Vzz; Re3's d orbitals hold 5.89 electrons, and dxy + dx²−y² − (dxz + dyz)/2 − dz² is −0.11, with z along the axis of Vzz. These counts move charge from anions to cations, so they compare only between sites with like neighbours, and to about 0.03 electron. A positive imbalance makes Vzz more positive, but uneven p orbitals, which aren't counted, often outweigh it.", "At B, a coarser mesh of k-points may change the gradient by up to a quarter, or by 0.04 × 10²¹ V/m² where it is small."]}, "run_times": {"this_property": ["r²SCAN single point with electric field gradients, 2 runs (20 atoms, 800 eV cutoff): 61 s (490 k-points) and 1.7 min (1,053 k-points) on 16 vCPUs (AMD EPYC).", "r²SCAN single point (20 atoms, 490 k-points): 21 s on 16 vCPUs (AMD EPYC).", "Together these used 50 vCPU-minutes."]}}